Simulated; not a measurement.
{"formula": "NbOI3", "space_group": "C2", "property": "large polarons", "method": {"name": "r²SCAN+rVV10, by Fröhlich's model and Feynman's solution of it, from the band masses, the Born charges and the vibrations at Γ, with the response to a field in r²SCAN", "program": "dft", "known_error": "In our tests on six simple semiconductors and halides, the electrons' coupling lay within 20% of the value that follows from measurements in five (listed by Devreese, arXiv:cond-mat/0004497) and was half of it in CuCl (whose measured phonon we took from memory), and holes, edges of d or f bands and compounds of Pb, Bi or Po weren't tested."}, "notes": ["Spin–orbit coupling is left out. Where an edge is made of the levels of I, other than s levels, it can change that carrier's mass severalfold, and the other values change with the mass.", "Masses are in electron masses, at the polar phonons' energy from each band edge, and α is the Fröhlich coupling. The model leaves out short-range forces, which can trap a carrier whatever its α.", "Here k is in the reciprocal vectors of the cell that is given."], "caution": "Some of these results are doubtful; see the notes after them.", "structure": {"cell": {"a": 14.592, "b": 3.929, "c": 12.611, "beta": 120.01}, "sites": [["Nb", "4c", 0.1238, 0, 0.1963], ["O", "4c", 0.1176, 0.5421, 0.1869], ["I", "4c", 0.1048, 0.0567, 0.9548], ["I", "4c", 0.1082, 0.0491, 0.3974], ["I", "4c", 0.1671, 0.5501, 0.7093]], "relaxed_in": "r²SCAN+rVV10", "starting_structure": "a calculated one from the Materials Project"}, "values": {"electron_frohlich_coupling": 1.88, "electron_polaron_binding_meV": 89, "electron_polaron_mass_m_e": 7.0, "hole_frohlich_coupling": 1.15, "hole_polaron_binding_meV": 48, "hole_polaron_mass_m_e": 1.5, "mean_longitudinal_polar_phonon_meV": 46}, "ground_state": {"method": "r²SCAN+rVV10", "program": "dft", "energy_above_hull_meV_per_atom": 1, "magnetic_order": "none"}, "notes_on_the_results": {"notes": ["ε∞ is 6.50 and ε₀ is 9.51, and 1/ε∞ − 1/ε₀, as a mean over directions, is 0.0482. The longitudinal polar modes that screen most lie between 18 and 88 meV. One mean stands for them only roughly.", "Electrons, at a point near k = (1, 0.11, 0): the conductivity mass is 4.5, and α uses ⟨√m⟩² = 4.7. Summed over the polar modes, α is 1.88, and with a mean phonon of 46 meV the length √(ħ/2mω) is 4.2 Å. The polaron is bound by 89.0 meV, and its mass is 7.0. With the band's anisotropy, the coupling adds to the polaron's mass, to first order, as α = 2.38 would in a round band. By direction and band, the masses run from about 1.8 to 15 or more, so one mass stands for them only roughly. So heavy a carrier, with so short a length, may really be a small polaron, which this model doesn't describe.", "Holes, at the zone-boundary point k = (1, 0, −0.5): the conductivity mass is 0.99, and α uses ⟨√m⟩² = 2.0. Summed over the polar modes, α is 1.15, and with a mean phonon of 41 meV the length √(ħ/2mω) is 6.8 Å. The polaron is bound by 47.6 meV, and its mass is 1.5. With the band's anisotropy, the coupling adds to the polaron's mass, to first order, as α = 2.16 would in a round band. By direction and band, the masses run from about 0.35 to 61 or more, so one mass stands for them only roughly.", "Each band within 0.12 eV of an edge is calculated out to 0.4 Å⁻¹ from it, and interpolated smoothly between the calculated directions. The conductivity mass is from the carriers' mean squared speed in those bands, by Boltzmann's weights. Their kT is set to two fifths of the phonons' energy, so that a parabolic band's current would be carried at that energy.", "For the coupling and the range of masses, a band is taken as a parabola in each direction, which understates α and the polaron's mass where it flattens further out. Where it doesn't reach the phonons' energy, the parabola is fitted where it comes nearest to that, and is rough. In the coupling, a split-off band counts by its Boltzmann factor at 300 K, or is left out if it's over 0.04 eV away and flat in some direction. A polaron's mass is the conductivity mass times the factor that Feynman's whole solution gives for the ellipsoid that best fits its band.", "With so narrow a calculated gap, ε∞ and a light band's mass can be far off, and the polarons' values with them.", "The remaining notes are on the crystal's structure and ground state.", "At its size, the gap in r²SCAN+rVV10 is typically 20 to 40% too narrow, by our tests, and can be under half the real one."]}, "run_times": {"this_property": ["r²SCAN+rVV10 finite-difference Γ-point phonons with their ground state (10 atoms, 108 k-points): 3.5 min on 16 vCPUs (AMD EPYC).", "r²SCAN DFPT permittivity and Born charges with their ground state (10 atoms, 108 k-points, further k-points of its own for the field's response): 50 s on 16 vCPUs (AMD EPYC).", "r²SCAN+rVV10 single point with band energies, 2 runs (10 atoms, 108 k-points): 22 s (bands at 105 k-points) and 23 s (bands at 197 k-points) on 16 vCPUs (AMD EPYC).", "r²SCAN+rVV10 single point with band energies (10 atoms, 108 k-points, bands at 1 k-point): 13 s on 4 vCPUs (AMD EPYC).", "r²SCAN+rVV10 single point with band energies (10 atoms, 108 k-points, bands at 366 k-points): 88 s on 4 vCPUs (Intel Xeon).", "Together these used 88 vCPU-minutes."]}}